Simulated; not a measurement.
{"formula": "Cs2TmLuO4", "space_group": "P-3m1", "property": "effective masses", "method": {"name": "r²SCAN without spin–orbit coupling or phonons, as the bare bands' conductivity masses, averaged over each edge's carriers at 300 K", "program": "Our DFT code and BoltzTraP2 26.3.1", "known_error": "We have no test with 4f electrons in the core, and in our tests against HSE06 with spin–orbit coupling, r²SCAN's mean masses were 8% off for the electrons of 12 semiconductors and 13% off for the holes of nine, which were mostly too light."}, "notes": ["A carrier's mass is the harmonic mean over directions.", "The distance to the next band is the least at one k-point, among the states within 0.1 eV of the edge.", "Real 4f levels, which are left out, can lie within the gap, and then take the place of a band edge.", "r²SCAN puts lutetium's filled 4f level too high, so it may form the valence top here or mix into it, where a real crystal's doesn't.", "The remaining notes are on the crystal's structure and ground state.", "Tm is calculated as trivalent, with its 4f electrons held in the core, so their moment and levels are left out. Its PAW file is pslibrary's, regenerated with an added f projector that was set by agreement with VASP.", "Tm's empty 4f level may really lie below the conduction band, and narrow the gap.", "The gap in r²SCAN is usually too narrow, unless a real 4f level lies inside it."], "structure": {"cell": {"a": 3.467, "c": 13.598}, "sites": [["Cs", "2d", "1/3", "2/3", 0.2501], ["Tm", "1a", 0, 0, 0], ["Lu", "1b", 0, 0, 0.5], ["O", "2d", "1/3", "2/3", 0.581], ["O", "2d", "1/3", "2/3", 0.919]], "relaxed_in": "r²SCAN", "starting_structure": "a calculated one from the Open Quantum Materials Database"}, "values": {"electron_mass_mₑ": 0.46, "electron_masses_by_direction_mₑ": {"in the ab plane": 0.38, "along c": 0.82}, "electron_density_of_states_mass_mₑ": 1.2, "effective_density_of_conduction_states_at_300_K_per_cm3": 3.2e+19, "conduction_bottom_at": "M", "distance_to_the_next_conduction_band_eV": 0.29, "hole_mass_mₑ": 2.8, "hole_masses_by_direction_mₑ": {"in the ab plane": 3.9, "along c": 1.8}, "hole_density_of_states_mass_mₑ": 2.7, "effective_density_of_valence_states_at_300_K_per_cm3": 1.1e+20, "valence_top_at": "Γ", "distance_to_the_next_valence_band_eV": 0.0}, "ground_state": {"method": "r²SCAN", "program": "our DFT code", "energy_above_hull_meV_per_atom": 4, "magnetic_order_without_4f_moments": "none"}, "run_times": {"this_property": ["Our DFT code, r²SCAN single point with band energies, 3 runs (8 atoms, 98 k-points): from 27 s (bands at 50 k-points) to 30 s (bands at 193 k-points) on 4 vCPUs (Intel Xeon), summing to 86 s.", "Our DFT code, r²SCAN single point with band energies, 3 runs (8 atoms, 98 k-points): from 7 s (bands at 247 k-points) to 18 s (bands at 320 k-points) on 16 vCPUs (Intel Xeon), summing to 36 s.", "BoltzTraP2, band interpolation and Boltzmann transport (8 atoms, 7 bands, 609 irreducible k-points): 52 s on 4 vCPUs (AMD EPYC).", "Together these used 19 vCPU-minutes."]}}